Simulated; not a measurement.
{"formula": "LiInTeS", "space_group": "Cc", "property": "effective masses", "method": {"name": "r²SCAN+rVV10 without spin–orbit coupling or phonons, as the bare bands' conductivity masses, averaged over each edge's carriers at 300 K", "program": "The DFT code and BoltzTraP2 26.3.1", "known_error": "In our tests against HSE06 with spin–orbit coupling, r²SCAN's mean masses were 8% off for the electrons of 12 semiconductors and 13% off for the holes of nine, which were mostly too light."}, "notes": ["A carrier's mass is the harmonic mean over directions.", "The distance to the next band is the least at one k-point, among the states within 0.1 eV of the edge.", "Spin–orbit coupling on its heavy atoms can change the masses markedly.", "The remaining notes are on the crystal's structure and ground state.", "The gap in r²SCAN+rVV10 is typically 20 to 30% too narrow, by our tests."], "values": {"electron_mass_mₑ": 0.29, "electron_masses_by_direction_mₑ": {"at 17° from c": 0.24, "along b": 0.29, "at 17° from the normal to the bc plane": 0.35}, "electron_density_of_states_mass_mₑ": 0.28, "effective_density_of_conduction_states_at_300_K_per_cm3": 3.6e+18, "conduction_bottom_at": "Γ", "distance_to_the_next_conduction_band_eV": 0.85, "hole_mass_mₑ": 0.78, "hole_masses_by_direction_mₑ": {"at 6° from c": 0.31, "along b": 2.3, "at 6° from the normal to the bc plane": 5.7}, "hole_density_of_states_mass_mₑ": 1.5, "effective_density_of_valence_states_at_300_K_per_cm3": 4.5e+19, "valence_top_at": "Γ", "distance_to_the_next_valence_band_eV": 0.28}, "structure": {"cell": {"a": 8.57, "b": 8.582, "c": 7.214, "beta": 125.02}, "sites": [["Li", "4a", 0, 0.1574, 0], ["In", "4a", 0.0437, 0.3868, 0.5018], ["Te", "4a", 0.1485, 0.1146, 0.7517], ["S", "4a", 0.1568, 0.3779, 0.251]], "relaxed_in": "r²SCAN+rVV10", "starting_structure": "a calculated one from the Open Quantum Materials Database"}, "ground_state": {"method": "r²SCAN+rVV10", "program": "dft", "energy_above_hull_meV_per_atom": 19, "magnetic_order": "none"}, "run_times": {"this_property": ["r²SCAN+rVV10 single point with band energies (8 atoms, 45 k-points, bands at 72 k-points): 21 s on 4 vCPUs (Intel Xeon).", "r²SCAN+rVV10 single point with band energies, 4 runs (8 atoms, 45 k-points): from 10 s (bands at 266 k-points) to 27 s (bands at 296 k-points) on 16 vCPUs, summing to 65 s.", "BoltzTraP2, band interpolation and Boltzmann transport (8 atoms, 3 bands, 602 irreducible k-points): 6 s on 4 vCPUs (AMD EPYC).", "Together these used 19 vCPU-minutes."]}}